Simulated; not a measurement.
{"series": "Guests put into the same voids of amorphous WN, in which only the guest changes", "guest": "B", "host": "amorphous WN", "what": "One extra B atom, put in turn into each cell's roomiest void and the roomiest that lies 4.5 Å or more from that, and the lowest way that was found out of the place in which it comes to rest. That can be the site of a host atom, which it has pushed away. These are single hops, often uphill or with neighbours moving too, and not a path across the film.", "method": "Plane-wave PAW DFT in our DFT code, in neutral cells at the host's own lattice, with a Gaussian smearing of 0.1 eV and no vibrational terms. r²SCAN relaxed the atoms to about 0.025 eV/Å, and ran climbing-image elastic bands to 0.06, at the one k-point (¼, ¼, ¼) and without the program's default test that a top has only one unstable direction. Its energies are single points with a search for lower electronic states, on a shifted 2×2×2 mesh, with a smooth cutoff centred on 510 eV, and are extrapolated to no smearing. PBEsol and RPBE have the same structures, scaled to the host's volume in that functional, with no relaxation or search of their own, so a very low barrier can come out negative. They start from r²SCAN's state, or for a foreign guest from V to Ni afresh, with a moment on it.", "search": "The learned potential PET-MAD-S 1.6 let the guest fall, up to six times, to any lower state that it found within 2 Å or behind a barrier under 0.3 eV. It then pulled it in up to 16 directions until it rested in a well 2 Å or more away, and relaxed up to six of those paths. r²SCAN ran up to four of the lowest. From r²SCAN's start, another learned potential then made bands to up to 32 points around the guest, and r²SCAN ran up to three of the lowest. Where r²SCAN met a lower start, both searches proposed again from there, for up to six rounds in all. r²SCAN's lowest band from the last start that moves the guest 1.8 Å or more is given, with any that ends in a well preferred.", "definitions": "The solution energy is the cell's with the guest, less the host's and that of an atom of the guest's element. Where the host relaxed to a lower state once the guest was taken out, that state is the reference (host_settled_by_eV). The barrier is the path's top over its start, and the top over the element is the sum of those two. Any settling of the glass along the path counts in its top and end. An element's reference is its crystal, relaxed in each functional: α-rhombohedral B. A rate is (kT/h) exp(−barrier/kT), with that prefactor assumed, for a guest that is already at the start. It ignores the hop back, and so is no rate of diffusion. Neighbours lie within 0.45 Å of the sum of the two covalent radii. Charges and volumes are Bader's, and are null where the program warned of unstable basins at or beside the guest, and for Be, whose charges proved erratic. Moments are Hirshfeld's, and in a host that is otherwise no magnet a small one on the cell alone may be an artefact. atoms_near lists those within 3.6 Å of the guest, by their x, y and z from it in Å. band is at the one k-point, and gives each image's distance of the guest from its start in Å, and its energy in eV. Of the other bands, an unfinished one was usually stopped as too high, so its top is no saddle, and one to no well ends under 0.05 eV below its top. band's_warnings are the program's own codes. estimated_change_at_a_relaxed_volume_eV comes from the pressures and the bulk modulus, and isn't included in any value.", "lab_check": "This missed its check. It rests on three loose measurements of Cu's activation energy, with a mark of 25% on average. The last probably includes the energy of solution, and our mean top over the element is 58% under it. We found no value that we could use for amorphous Ta–N, Ta–Si–N, Ti–Si–N, W–N or a carbide. In 32 scored cases in metallic glasses the same barrier was on average 53% off, and too low in all. So these single hops' barriers and rates shouldn't be taken for those of long-range diffusion. No solution energy was checked.", "known_errors": "Sites differ, so in nitrides and carbides a case's mean solution energy has a standard error of about 0.24 eV (34% of its typical size), and its mean barrier one of 0.23 eV (18%). In other hosts those are 0.16 eV (26%) and 0.18 eV (16%). A missed path leaves a barrier too high, and a missed site leaves a solution energy too high and usually its barrier too low. A settling of the glass that no run exposed counts as binding, and leaves a solution energy too low. The later rounds of the search lowered the first round's top by over 0.1 eV in 161 of 791 voids. In 5% of hops the motion across the top is chiefly the host's, so the barrier of the guest's own step may differ. In 15 cases, a search twice as hard from another seed moved 90 solution energies by a mean of 0.24 eV (31% of their mean size): 22 down and 14 up by over 0.1 eV, and at worst by 2.0. It moved 88 barriers by a mean of 0.29 eV (22% of their mean size): 22 down and 24 up by over 0.1 eV, and at worst by 2.5. It moved those 15 cases' mean barriers by a mean of 0.16 eV (12% of their mean size). Going from the one k-point to the mesh moved 1309 barriers of voids and vacancies by a mean of 0.05 eV (5% of their mean size), and a 3×3×3 mesh then moved 16 voids' barriers by a mean of 0.02 eV (1% of their mean size). VASP's r²SCAN, on the same structures, differed from 23 barriers by a mean of 0.005 eV (0.5% of their mean size). The test of a top's order left 13 voids' barriers unchanged, 12 of them in metallic glasses. Three more, in trial cells of nitrides, gave no comparison, as the repeat found a lower start. No larger cell was tried.", "the_host": {"cells": "3 periodic cells with no surface, chosen from four or five for a low energy and no strong Bragg peak, though so small a cell can be partly ordered or demixed. Learned potentials quenched them from the melt (NEP89, under 1 GPa, at about 200 and 500 K/ps; PET-MAD-S 1.6 at about 300 K/ps), with springs to keep hot anions from pairing. The learned PET-MAD-S 1.6 annealed each briefly and kept whichever of 360 or more local disturbances, swaps of unlike atoms among them, lowered it, and r²SCAN relaxed it to about zero stress. Such a glass can still settle further, and a deposited film can be more porous, less pure or crystalline.", "atoms_in_a_cell": {"N": 56, "W": 56}, "in_r²SCAN_without_spin": {"density_g_cm3": 14.01, "one_cell's_rough_bulk_modulus_GPa": 280, "states_at_the_Fermi_level_per_eV_and_atom": 0.3, "mean_Bader_charges_e": {"N": -1.47, "W": 1.47}}}, "over_the_voids": {"solution_energy_eV": {"count": 6, "mean": {"r²SCAN": 0.08, "PBEsol": 0.02, "RPBE": 0.26}, "r²SCAN's_range": [-0.58, 0.54], "r²SCAN's_standard_error": 0.2, "methods'_agreement_beyond_0.05_eV": {"on_each_member's_sign": {"agree": 6, "disagree": 0}, "on_each_pair's_order": {"agree": 10, "disagree": 2, "too_close_to_tell": 3}}}, "barrier_eV": {"count": 6, "mean": {"r²SCAN": 1.51, "PBEsol": 1.35, "RPBE": 1.29}, "r²SCAN's_range": [0.75, 2.11], "r²SCAN's_standard_error": 0.23, "methods'_agreement_beyond_0.05_eV": {"on_each_member's_sign": {"agree": 6, "disagree": 0}, "on_each_pair's_order": {"agree": 13, "disagree": 1, "too_close_to_tell": 1}}}, "top_over_the_element_eV": {"count": 6, "mean": {"r²SCAN": 1.59, "PBEsol": 1.37, "RPBE": 1.56}, "r²SCAN's_range": [1.2], "r²SCAN's_standard_error": 0.16, "methods'_agreement_beyond_0.05_eV": {"on_each_member's_sign": {"agree": 6, "disagree": 0}, "on_each_pair's_order": {"agree": 11, "disagree": 1, "too_close_to_tell": 3}}}}, "voids": [{"cell": 1, "solution_energy_eV": {"r²SCAN": 0.54, "PBEsol": 0.41, "RPBE": 0.71}, "barrier_eV": {"PBEsol": 1.63, "RPBE": 1.7}, "top_over_the_element_eV": {"PBEsol": 2.04, "RPBE": 2.42}, "end_over_start_eV": {"PBEsol": 0.81, "RPBE": 1.1}, "log10_of_the_hop's_rate_per_s": {"100 °C": {"r²SCAN": -11.2, "PBEsol": -9.1, "RPBE": -10.1, "spread": 2.1}, "400 °C": {"r²SCAN": -0.2, "PBEsol": 1.0, "RPBE": 0.4, "spread": 1.2}}, "in_r²SCAN": {"start's_distance_from_the_void_Å": 0.9, "at_the_start": {"neighbours": {"N": {"count": 3, "shortest_Å": 1.47, "mean_Å": 1.49}, "W": {"count": 3, "shortest_Å": 2.46, "mean_Å": 2.64}}, "charge_e": 2.17, "volume_Å³": 2.1, "moment_μB": 0.0}, "host_atoms_displaced_over_1_Å_at_the_start": {"N": 1}, "rise_in_the_cell's_pressure_on_insertion_GPa": -0.46, "estimated_change_at_a_relaxed_volume_eV": {"solution_energy": 0.0, "barrier": -0.01}, "at_the_top": {"neighbours": {"N": {"count": 3, "shortest_Å": 1.41, "mean_Å": 1.61}, "W": {"count": 3, "shortest_Å": 2.17, "mean_Å": 2.56}}, "charge_e": 1.78, "volume_Å³": 3.1, "moment_μB": 0.0, "atoms_near": "N -0.03 -0.54 1.30; N -0.79 0.81 -0.94; N 1.12 -1.06 -1.19; W 1.40 1.01 -1.31; W -0.55 -0.87 -2.45; N 2.61 0.64 0.48; W -1.04 2.60 0.47; W 1.85 -0.56 2.25; N -2.27 -1.43 -1.41; W -0.63 1.00 2.85; W 1.64 2.18 1.52; W -1.00 -2.31 1.90; N -2.33 1.35 1.64; N -2.62 -1.40 1.31; N -0.50 -3.40 0.47; W -2.66 0.88 -2.05; W -0.65 2.70 -2.26; W 2.88 -2.04 -0.71"}, "moving_most_across_the_top": "the guest", "at_the_end": {"neighbours": {"N": {"count": 3, "shortest_Å": 1.45, "mean_Å": 1.49}, "W": {"count": 3, "shortest_Å": 2.52, "mean_Å": 2.76}}, "charge_e": 2.25, "volume_Å³": 1.9, "moment_μB": 0.0}, "jump_Å": 2.52, "neighbours_left_behind": 5, "other_atoms_that_moved_over_1_Å": [], "band": [[0.0, 0.0], [0.6, 0.75], [0.8, 0.33], [0.9, 0.64], [1.2, 1.7], [1.8, 1.34], [2.5, 0.9]], "other_bands'_tops_eV": ["1.71", "1.89", "1.94 (unfinished)", "2.18 (unfinished)", "2.36 (unfinished)"], "moved_with_spin": false, "rise_in_the_cell's_pressure_from_start_to_top_GPa": -0.45}}, {"cell": 1, "solution_energy_eV": {"r²SCAN": 0.45, "PBEsol": 0.32, "RPBE": 0.6}, "barrier_eV": {"r²SCAN": 0.75, "PBEsol": 0.74, "RPBE": 0.58}, "top_over_the_element_eV": {"r²SCAN": 1.2, "PBEsol": 1.05, "RPBE": 1.18}, "end_over_start_eV": {"r²SCAN": 0.31, "PBEsol": 0.23, "RPBE": 0.2}, "log10_of_the_hop's_rate_per_s": {"100 °C": {"r²SCAN": 2.8, "PBEsol": 3.0, "RPBE": 5.1, "spread": 2.3}, "400 °C": {"r²SCAN": 7.5, "PBEsol": 7.6, "RPBE": 8.8, "spread": 1.3}}, "in_r²SCAN": {"start's_distance_from_the_void_Å": 0.9, "at_the_start": {"neighbours": {"N": {"count": 3, "shortest_Å": 1.45, "mean_Å": 1.47}, "W": {"count": 3, "shortest_Å": 2.36, "mean_Å": 2.53}}, "charge_e": 2.22, "volume_Å³": 2.0, "moment_μB": 0.0}, "host_atoms_displaced_over_1_Å_at_the_start": {}, "rise_in_the_cell's_pressure_on_insertion_GPa": 0.61, "estimated_change_at_a_relaxed_volume_eV": {"solution_energy": 0.0, "barrier": -0.02}, "at_the_top": {"neighbours": {"N": {"count": 4, "shortest_Å": 1.43, "mean_Å": 1.62}, "W": {"count": 5, "shortest_Å": 2.19, "mean_Å": 2.51}}, "charge_e": 2.12, "volume_Å³": 1.8, "moment_μB": 0.0, "atoms_near": "N 0.71 0.98 -0.77; N 0.79 -1.09 0.58; N -1.44 -0.37 -0.93; N -1.03 0.61 1.38; W -1.30 -1.50 0.93; W -0.11 2.36 0.55; W 2.43 -0.15 -0.36; W -0.52 0.83 -2.43; W -2.62 1.08 0.06; N 1.60 1.85 1.63; N 0.39 -2.60 -1.99; W 2.12 -2.07 1.64; W -2.77 -1.95 -1.15; N 2.87 -1.08 -1.87"}, "moving_most_across_the_top": "the guest", "at_the_end": {"neighbours": {"N": {"count": 3, "shortest_Å": 1.44, "mean_Å": 1.49}, "W": {"count": 4, "shortest_Å": 2.32, "mean_Å": 2.46}}, "charge_e": 2.04, "volume_Å³": 2.3, "moment_μB": 0.0}, "jump_Å": 2.28, "neighbours_left_behind": 2, "other_atoms_that_moved_over_1_Å": [], "band": [[0.0, 0.0], [0.5, 0.4], [0.6, 0.34], [1.0, 0.32], [1.6, 0.8], [2.2, 0.37], [2.3, 0.28]], "other_bands'_tops_eV": ["0.80", "0.84", "1.05", "1.57 (unfinished)", "1.78 (unfinished)"], "moved_with_spin": false, "rise_in_the_cell's_pressure_from_start_to_top_GPa": 0.67}}, {"cell": 2, "doubts": ["Some of these results are doubtful; see the notes after them."], "solution_energy_eV": {"r²SCAN": 0.39, "PBEsol": 0.38, "RPBE": 0.55}, "barrier_eV": {"r²SCAN": 0.92, "PBEsol": 0.72, "RPBE": 0.73}, "top_over_the_element_eV": {"r²SCAN": 1.31, "PBEsol": 1.1, "RPBE": 1.28}, "end_over_start_eV": {"r²SCAN": -0.47, "PBEsol": -0.67, "RPBE": -0.51}, "log10_of_the_hop's_rate_per_s": {"100 °C": {"r²SCAN": 0.5, "PBEsol": 3.2, "RPBE": 3.0, "spread": 2.7}, "400 °C": {"r²SCAN": 6.3, "PBEsol": 7.8, "RPBE": 7.7, "spread": 1.5}}, "host_settled_by_eV": {"r²SCAN": 0.57}, "in_r²SCAN": {"start's_distance_from_the_void_Å": 1.4, "at_the_start": {"neighbours": {"N": {"count": 3, "shortest_Å": 1.45, "mean_Å": 1.47}, "W": {"count": 3, "shortest_Å": 2.48, "mean_Å": 2.56}}, "charge_e": 2.25, "volume_Å³": 2.1, "moment_μB": 0.0, "atoms_near": "N 0.07 1.11 -0.94; N -0.93 0.07 1.12; N 1.00 -1.10 0.03; W 2.00 0.28 -1.44; W -1.59 1.96 0.32; W -0.13 -1.93 1.81; N 1.65 1.26 1.73; W 2.40 -0.75 1.62; W 0.10 0.57 2.97; N -2.63 0.99 -1.23; W 1.50 -2.27 -1.63; N -1.19 -3.03 0.28; W -1.27 1.99 -2.53; N -0.20 -2.33 -2.56; N -0.99 2.41 2.30; W -2.41 -0.54 2.52"}, "host_atoms_displaced_over_1_Å_at_the_start": {}, "rise_in_the_cell's_pressure_on_insertion_GPa": 1.16, "estimated_change_at_a_relaxed_volume_eV": {"solution_energy": -0.04, "barrier": 0.0}, "at_the_top": {"neighbours": {"N": {"count": 3, "shortest_Å": 1.42, "mean_Å": 1.59}, "W": {"count": 5, "shortest_Å": 2.2, "mean_Å": 2.56}}, "charge_e": 1.8, "volume_Å³": 2.7, "moment_μB": 0.0}, "moving_most_across_the_top": "the guest", "at_the_end": {"neighbours": {"N": {"count": 2, "shortest_Å": 1.52, "mean_Å": 1.54}, "W": {"count": 5, "shortest_Å": 2.36, "mean_Å": 2.44}}, "charge_e": 0.8, "volume_Å³": 6.0, "moment_μB": 0.0}, "jump_Å": 2.14, "neighbours_left_behind": 3, "other_atoms_that_moved_over_1_Å": [], "band": [[0.0, 0.0], [0.5, 0.4], [1.0, 0.6], [1.5, 0.98], [2.1, -0.18], [2.3, -0.45], [2.1, -0.43]], "other_bands'_tops_eV": ["0.98", "0.98", "0.98", "1.73", "1.77 (unfinished)"], "moved_with_spin": false, "rise_in_the_cell's_pressure_from_start_to_top_GPa": -0.08}, "notes_on_the_results": {"doubts": ["The host settled by 0.6 eV around this guest, so its cell is no longer quite the one that other guests met."]}}, {"cell": 2, "solution_energy_eV": {"r²SCAN": 0.15, "PBEsol": 0.34, "RPBE": 0.29}, "barrier_eV": {"r²SCAN": 1.53, "PBEsol": 1.07, "RPBE": 1.12}, "top_over_the_element_eV": {"r²SCAN": 1.68, "PBEsol": 1.41, "RPBE": 1.41}, "end_over_start_eV": {"r²SCAN": 0.47, "PBEsol": 0.32, "RPBE": 0.2}, "log10_of_the_hop's_rate_per_s": {"100 °C": {"r²SCAN": -7.8, "PBEsol": -1.6, "RPBE": -2.3, "spread": 6.2}, "400 °C": {"r²SCAN": 1.7, "PBEsol": 5.1, "RPBE": 4.7, "spread": 3.4}}, "in_r²SCAN": {"start's_distance_from_the_void_Å": 0.9, "at_the_start": {"neighbours": {"N": {"count": 1, "shortest_Å": 1.47, "mean_Å": 1.47}, "W": {"count": 4, "shortest_Å": 2.05, "mean_Å": 2.25}}, "charge_e": 0.2, "volume_Å³": 7.9, "moment_μB": 0.0}, "host_atoms_displaced_over_1_Å_at_the_start": {"W": 1}, "rise_in_the_cell's_pressure_on_insertion_GPa": 0.99, "estimated_change_at_a_relaxed_volume_eV": {"solution_energy": -0.02, "barrier": 0.01}, "at_the_top": {"neighbours": {"N": {"count": 1, "shortest_Å": 1.45, "mean_Å": 1.45}, "W": {"count": 6, "shortest_Å": 2.25, "mean_Å": 2.44}}, "charge_e": 0.34, "volume_Å³": 6.5, "moment_μB": 0.0}, "moving_most_across_the_top": "the guest", "at_the_end": {"neighbours": {"N": {"count": 2, "shortest_Å": 1.46, "mean_Å": 1.46}, "W": {"count": 4, "shortest_Å": 2.18, "mean_Å": 2.4}}, "charge_e": 1.03, "volume_Å³": 5.3, "moment_μB": 0.0}, "jump_Å": 2.66, "neighbours_left_behind": 3, "other_atoms_that_moved_over_1_Å": ["W 1.3", "W 1.1"], "band": [[0.0, 0.0], [0.1, 0.1], [0.1, 0.06], [0.5, 0.57], [1.2, 1.18], [1.5, 1.5], [1.8, 1.51], [2.0], [2.3, 1.26], [2.5, 1.0], [2.7, 0.74]], "other_bands'_tops_eV": ["1.77", "1.84", "1.84", "2.74 (unfinished)", "2.89 (unfinished)", "2.95 (unfinished)"], "moved_with_spin": false, "rise_in_the_cell's_pressure_from_start_to_top_GPa": -0.35}}, {"cell": 3, "solution_energy_eV": {"r²SCAN": -0.58, "PBEsol": -0.62, "RPBE": -0.23}, "barrier_eV": {"r²SCAN": 2.11, "PBEsol": 1.91, "RPBE": 1.84}, "top_over_the_element_eV": {"r²SCAN": 1.53, "PBEsol": 1.3, "RPBE": 1.61}, "end_over_start_eV": {"r²SCAN": 1.15, "PBEsol": 1.02, "RPBE": 0.82}, "log10_of_the_hop's_rate_per_s": {"100 °C": {"r²SCAN": -15.6, "PBEsol": -12.9, "RPBE": -11.9, "spread": 3.7}, "400 °C": {"r²SCAN": -2.7, "PBEsol": -1.2, "RPBE": -0.6, "spread": 2.1}}, "in_r²SCAN": {"start's_distance_from_the_void_Å": 1.1, "at_the_start": {"neighbours": {"N": {"count": 3, "shortest_Å": 1.45, "mean_Å": 1.47}, "W": {"count": 1, "shortest_Å": 2.56, "mean_Å": 2.56}}, "charge_e": 2.22, "volume_Å³": 1.9, "moment_μB": 0.0, "atoms_near": "N -0.80 0.61 -1.05; N 1.32 -0.61 -0.14; N -0.62 0.35 1.32; W -0.94 2.38 0.12; N -0.62 -2.34 1.47; N -2.67 -1.02 -0.15; N 0.98 2.70 -0.58; N -0.93 -1.74 -2.20; W 0.26 -1.10 2.73; W -1.35 -2.64 -0.37; W 1.02 -2.21 -1.83; W 2.72 -0.26 1.40; W 0.78 1.56 2.54; W -0.70 0.15 -3.01; N 1.45 -0.21 -2.77; N 2.34 1.77 1.18; W -2.82 0.30 1.43; W -2.89 0.69 -1.28; W 3.09 -0.49 -1.45"}, "host_atoms_displaced_over_1_Å_at_the_start": {}, "rise_in_the_cell's_pressure_on_insertion_GPa": -0.68, "estimated_change_at_a_relaxed_volume_eV": {"solution_energy": -0.01, "barrier": 0.01}, "at_the_top": {"neighbours": {"N": {"count": 2, "shortest_Å": 1.44, "mean_Å": 1.45}, "W": {"count": 4, "shortest_Å": 2.26, "mean_Å": 2.56}}, "charge_e": 1.55, "volume_Å³": 4.2, "moment_μB": 0.0, "atoms_near": "N 1.11 0.01 -0.92; N -0.89 -1.08 0.41; N -1.37 1.53 0.72; W -0.51 -0.12 2.19; W 2.05 0.92 0.75; W -2.04 -1.48 -1.15; N 1.34 -2.45 0.50; W 0.35 -1.10 -2.59; W 0.01 2.65 1.83; W -0.57 -3.03 1.22; W 2.87 -1.60 -0.52; N 1.60 2.93 0.49; N -1.58 -0.59 -2.93; W 1.92 -1.64 2.25; N -0.55 -2.72 -1.98; N -3.35 0.13 -0.90; N -1.80 2.16 -2.07; W 2.50 0.74 -2.33"}, "moving_most_across_the_top": "the guest", "at_the_end": {"neighbours": {"N": {"count": 3, "shortest_Å": 1.48, "mean_Å": 1.5}, "W": {"count": 6, "shortest_Å": 2.41, "mean_Å": 2.59}}, "charge_e": 1.73, "volume_Å³": 3.0, "moment_μB": 0.0}, "jump_Å": 2.7, "neighbours_left_behind": 3, "other_atoms_that_moved_over_1_Å": ["N 1.0"], "band": [[0.0, 0.0], [0.1, 0.78], [0.4, 1.61], [1.0, 1.35], [1.1, 1.18], [1.1, 1.16], [1.2, 1.39], [1.5, 2.14], [2.2, 1.56], [2.7, 0.66], [2.7, 1.03]], "band's_warnings": ["neb_end_point"], "other_bands'_tops_eV": ["2.26", "2.26", "2.47", "2.89 (unfinished)", "2.92 (unfinished)"], "moved_with_spin": false, "rise_in_the_cell's_pressure_from_start_to_top_GPa": 0.74}}, {"cell": 3, "solution_energy_eV": {"r²SCAN": -0.49, "PBEsol": -0.72, "RPBE": -0.35}, "barrier_eV": {"r²SCAN": 1.99, "PBEsol": 2.03, "RPBE": 1.79}, "top_over_the_element_eV": {"r²SCAN": 1.5, "PBEsol": 1.3, "RPBE": 1.44}, "end_over_start_eV": {"r²SCAN": 1.63, "PBEsol": 1.66, "RPBE": 1.42}, "log10_of_the_hop's_rate_per_s": {"100 °C": {"r²SCAN": -14.0, "PBEsol": -14.5, "RPBE": -11.3, "spread": 3.2}, "400 °C": {"r²SCAN": -1.8, "PBEsol": -2.0, "RPBE": -0.3, "spread": 1.7}}, "in_r²SCAN": {"start's_distance_from_the_void_Å": 1.4, "at_the_start": {"neighbours": {"N": {"count": 3, "shortest_Å": 1.43, "mean_Å": 1.45}, "W": {"count": 3, "shortest_Å": 2.5, "mean_Å": 2.73}}, "charge_e": 2.25, "volume_Å³": 1.9, "moment_μB": 0.0, "atoms_near": "N -1.13 -0.89 0.04; N 0.24 0.84 -1.16; N 1.05 0.04 1.03; W 2.02 1.45 -0.17; W -0.56 2.72 -0.61; W -2.49 -0.20 1.36; W 0.25 -0.60 2.87; W -0.61 -2.93 0.27; N 0.74 2.81 0.97; W -2.18 -1.40 -1.70; W 2.75 -1.10 0.98; N 0.41 -2.42 1.97; W 0.70 -1.30 -2.86; N -0.49 -2.64 -1.79; N 2.08 -2.56 -0.24; W -0.35 1.03 -3.14; N -2.22 0.55 -2.55; N -1.71 -1.15 2.95"}, "host_atoms_displaced_over_1_Å_at_the_start": {}, "rise_in_the_cell's_pressure_on_insertion_GPa": 0.64, "estimated_change_at_a_relaxed_volume_eV": {"solution_energy": -0.01, "barrier": -0.02}, "at_the_top": {"neighbours": {"N": {"count": 1, "shortest_Å": 1.39, "mean_Å": 1.39}, "W": {"count": 5, "shortest_Å": 2.03, "mean_Å": 2.48}}, "charge_e": 0.59, "volume_Å³": 6.4, "moment_μB": 0.0, "atoms_near": "N 0.96 1.00 0.12; W -1.03 -1.74 0.07; N 0.13 -1.07 1.77; W 1.57 -1.22 -1.29; W 0.54 1.50 -1.87; W -1.06 -0.71 -2.36; N -1.64 1.17 -1.79; W -2.70 1.00 -0.09; N 0.64 -2.90 -0.19; W 0.63 2.79 1.01; N -1.45 2.65 0.53; W -1.28 -0.37 2.83; W 2.93 1.43 1.35; N -2.83 0.82 1.97"}, "moving_most_across_the_top": "the guest", "at_the_end": {"neighbours": {"N": {"count": 2, "shortest_Å": 1.53, "mean_Å": 1.53}, "W": {"count": 5, "shortest_Å": 2.09, "mean_Å": 2.35}}, "charge_e": 0.87, "volume_Å³": 5.1, "moment_μB": 0.0}, "jump_Å": 2.57, "neighbours_left_behind": 5, "other_atoms_that_moved_over_1_Å": [], "band": [[0.0, 0.0], [0.1, 0.08], [0.1, 0.54], [0.5, 1.46], [1.2, 0.91], [1.4, 0.9], [2.0, 2.09], [2.2, 1.61], [2.3, 1.94], [2.8, 1.89], [2.6, 1.81]], "band's_warnings": ["neb_end_point"], "other_bands'_tops_eV": ["2.17", "2.17", "2.22", "2.33", "2.47 (unfinished)"], "moved_with_spin": false, "rise_in_the_cell's_pressure_from_start_to_top_GPa": 0.63}}], "run_times": ["a search for paths on the learned potential PET-MAD-S 1.6 (113 atoms): 3,764 s on 16 vCPUs (AMD EPYC).", "r²SCAN relaxations and elastic bands in our DFT code, for a guest in a void, 14 runs (113 atoms): 43 to 203 s each on one H200.", "searches for saddles and their ends with a learned potential, and not DFT, 8 runs (113 atoms): 71 to 177 s each on one shared H100.", "a search for paths on the learned potential PET-MAD-S 1.6, 3 runs (113 atoms): 1,499 to 1,994 s each on 4 vCPUs (AMD EPYC, Intel Xeon).", "r²SCAN relaxations and elastic bands in our DFT code, for a guest in a void, 3 runs (113 atoms): 48 to 149 s each on one H100.", "searches for lower electronic states, and single points in r²SCAN, PBEsol and RPBE, in our DFT code, 6 runs (112 to 113 atoms): 30 to 86 s each on one H100.", "searches for lower electronic states, and single points in r²SCAN, PBEsol and RPBE, in our DFT code, 4 runs (112 to 113 atoms): 30 to 77 s each on one H200.", "r²SCAN relaxation of an element's crystal in our DFT code (12 atoms): 8 s on 8 vCPUs (AMD EPYC).", "PBEsol relaxation of an element's crystal in our DFT code (12 atoms): 7 s on 8 vCPUs (AMD EPYC).", "RPBE relaxation of an element's crystal in our DFT code (12 atoms): 7 s on 8 vCPUs (AMD EPYC)."]}